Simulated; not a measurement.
{"kind": "the pinning of a ferroelectric domain wall by a point defect", "material": "Hf₀.₅Zr₀.₅O₂ (ordered, in planes that alternate along c)", "phase": "the polar orthorhombic phase (Pca2₁), with its long axis a, its polar and spacer layers of oxygen stacked along b, and its polar axis c. Its non-polar parent is taken as the cubic fluorite", "condition": "on its own relaxed lattice", "wall": "180° wall on (010), with the tetragonal pattern reversed and the polar layers in register, which is locally Pbca", "domains": "B is A under the operation (a,b,−c) about a cation's site of the cubic fluorite. The tetragonal pattern is the oxygen columns' alternating shift along a.", "route": "As the wall moves, the threefold oxygens pass through the cations' plane, into the next tetrahedron along c. A layer that is half switched shears towards the monoclinic phase, and isn't counted as a form of this wall.", "defect": "Mn in place of Hf, neutral", "site": "at (0, 0, 0) of the non-polar parent's cell", "method": "Plane-wave PAW DFT at 0 K, with no applied field and no zero-point energy, in our DFT code, whose builds are named with the runs below. The main method is r²SCAN+rVV10, on whose forces the structures were relaxed. The periodic cell has 168 sites and two walls, and is 35 Å long. Its vectors are held at the clean cell's, midway through a step. The defect repeats every 7.3 Å along the wall, one to 53 Å², and every energy is for that area. One wall was put at 4 places, 5.0 Å apart. At each, the defect began on its own site, wherever the switching had carried that, and its diffusion wasn't searched. Deep in a domain the defect lies 11.3 Å or more from either wall. Each time DFT relaxed it, the learned potential PET-MAD then relaxed 11 shaken copies, and DFT tried the lowest other forms that it found, and those from the wall's other places, if any. PET-MAD also relaxed up to 8 starts each time with one nearby oxygen moved by about 1 Å. DFT tried up to three low forms from those, and any like forms from the other places, short of a hop, which lowered none of the structures. A wall's stated distance leaves out any slide or lean of under a fifth of a step. At its lowest place, the host's moves and any empty site count from a clean cell whose wall lies only about there, which can shift them by 0.1 Å or more. A climbing elastic band joins each place to the next. It began on the clean wall's path, and on another too where PET-MAD found a lower one from other orders of the moving rows. The values in r²SCAN, PBEsol, LDA and HSE06 are single points on the main method's structures, stretched to each one's own lattice, which tend to agree better than separate relaxations would. Our DFT code's energies are on a shifted 2×2×1 k-mesh, at a cutoff of 540 eV (510 in HSE06). Its search for lower electronic states was on for each of those points, and the defect's were spin-polarised.", "numerical_checks": "For 55 cases in AlN, GaN and ZnO, a cell of 1.5 or 2 times the area, with longer columns, changed 54 bindings by 0.012 eV on average (7% of their mean size, and 0.15 eV at most, though some under 0.04 eV rose by half or more), and one by 0.22 eV, or 46% (GaN's N vacancy with a charge of +3, which took another form in the wider cell). But the barrier through the defect, less the clean wall's, fell in 46 of the 47 that have one, on average by about 100% of its mean size, and in nine enough to change its sign. For three defects in PbTiO₃, at 2.25 times the area, those two changes were 27% and 87%. For six at HfO₂'s Pbca wall, at twice the area, they were 7% and 104%, and for a charged vacancy the second changed sign. At another of HfO₂'s (010) walls three bindings fell by 8 to 38%, most for a charged vacancy that had held the wall partway through a step. So barriers, and such bindings, hold only for the cell that is named. Other walls of fluorites, and the niobates, hadn't been compared so. In 16 cases VASP's bindings on the same structures differed by 4% on average. Three times as many shaken copies changed none of 15 defects in AlN, HfO₂ and PbTiO₃ by over 1 meV, but shakes can miss a lower form altogether. Only fluorites can have had such starts, and the method says if they did. ", "series": ["The 180° wall on (010), with the tetragonal pattern reversed and the polar layers in register, which is locally Pbca, moving so that the threefold oxygens pass through the cations' plane, into the next tetrahedron along c, in Hf₀.₅Zr₀.₅O₂ (ordered, in planes that alternate along c), on its own relaxed lattice, with a defect at (0, 0, 0) of the non-polar parent's cell, in a supercell of 168 sites, changing the defect", "The 180° wall on (010), with the tetragonal pattern reversed and the polar layers in register, which is locally Pbca, moving so that the threefold oxygens pass through the cations' plane, into the next tetrahedron along c, with Mn in place of a cation, neutral, at (0, 0, 0) of the non-polar parent's cell, in a supercell of 168 sites, changing the crystal"], "lab_check": "No measured wall energy, barrier or binding energy was found for HfO₂ or ZrO₂, so these values are unchecked. Of the first twelve 180° walls calculated in Hf₀.₅Zr₀.₅O₂, the main method's lowest is the one that is locally Pbca, which is the one that has been imaged (PMC8814215). That is a weak test, since earlier calculations agree. A preprint's line scans find more La at two of HfO₂'s walls than in the domains (arXiv:2603.15041), and our mark, set beforehand, was that La paired with a vacancy binds by over 0.05 eV at more than half of the walls. It does so at four of the six that were calculated, one of them by only 0.07 eV, and the other two give no binding, since the vacancy hops. That too is weak, as it tests only a sign, and our rule for telling a hop was settled after those runs.", "frame": "The wall lies in the xy plane, with the domain A above it and B below, and a step moves it upwards, so that B grows. From the non-polar parent, A's cations are shifted against its anions towards +x, and B's towards −x, and at a 90° wall both towards +z as well. A row is a line of atoms along x.", "meanings": "The binding energy is how far the lowest of the wall's places lies below the defect deep in the domain that it prefers. It's about zero or negative for a defect that repels the wall. The highest climb is the largest rise from any place to a later one as the wall passes, where steps beyond those calculated are taken to have the clean barrier.", "binding_energy_eV": {"r²SCAN+rVV10": -0.001, "r²SCAN": -0.001, "PBEsol": -0.001, "LDA": -0.003, "HSE06": 0.0}, "energy_deep_in_B_less_that_deep_in_A_eV": {"r²SCAN+rVV10": 0.001, "r²SCAN": -0.001, "PBEsol": 0.0, "LDA": 0.002, "HSE06": -0.001}, "clean_wall's_barrier_eV": {"r²SCAN+rVV10": 0.743, "r²SCAN": 0.774, "PBEsol": 0.729, "LDA": 0.766, "HSE06": 0.849}, "barrier_of_the_step_through_the_defect_upwards_and_downwards_eV": {"r²SCAN+rVV10": [1.037, 0.795], "r²SCAN": [1.081, 0.8], "PBEsol": [0.888, 0.651], "LDA": [0.861, 0.655], "HSE06": [1.15, 0.841]}, "highest_climb_to_pass_the_defect_upwards_and_downwards_eV": {"r²SCAN+rVV10": [1.064, 1.063], "r²SCAN": [1.108, 1.109], "PBEsol": [0.964, 0.964], "LDA": [0.968, 0.966], "HSE06": [1.178, 1.178]}, "agreement": "Every method puts the defect's binding energy to the wall within 0.02 of zero. The methods include one that is about zero for the barrier of the step through the defect, as the mean of its two directions, less the clean wall's, and span 105% of the largest value. The methods agree on the sign of the highest climb to pass the defect, in the harder direction, less the clean wall's barrier, and span 40% of the largest value.", "as_the_wall_passes": {"states": ["defect deep in A", "wall 8.8 Å below the defect", "top of band 1", "wall 3.8 Å below the defect", "top of band 2", "wall 1.2 Å above the defect", "top of band 3", "wall 6.3 Å above the defect", "defect deep in B"], "energies_eV": {"r²SCAN+rVV10": [0.0, 0.001, 0.826, 0.027, 1.064, 0.268, 0.983, 0.017, 0.001], "r²SCAN": [0.0, 0.0, 0.858, 0.027, 1.108, 0.308, 1.053, 0.02, -0.001], "PBEsol": [0.0, 0.001, 0.808, 0.025, 0.913, 0.262, 0.964, 0.015, 0.0], "LDA": [0.0, 0.003, 0.846, 0.025, 0.886, 0.23, 0.968, 0.013, 0.002], "HSE06": [0.0, -0.001, 0.938, 0.028, 1.177, 0.336, 1.152, 0.021, -0.001]}}, "in_r²SCAN+rVV10": {"clean_wall_energy_mJ_per_m2": -31, "single_domain": {"lattice_Å": {"a": 5.251, "b": 5.039, "c": 5.063}, "change_of_polarisation_as_the_wall_passes_by_Berry_phases_µC_per_cm2": 134.4}, "deep_in_A": {"Mn in place of Hf": {"distances_to_the_nearest_counter_ions_Å": [1.85, 1.91, 1.91, 1.99, 2.02, 2.1, 2.8, 3.34], "Bader_charge": 2.0, "moment_µB": 2.81}, "furthest_move_of_a_host_atom": "O, by 0.27 Å"}, "deep_in_B": {"Mn in place of Hf": {"distances_to_the_nearest_counter_ions_Å": [1.85, 1.91, 1.91, 1.99, 2.02, 2.1, 2.8, 3.35], "Bader_charge": 2.0, "moment_µB": 2.81}, "furthest_move_of_a_host_atom": "O, by 0.27 Å"}, "at_the_lowest_of_the_wall's_places": {"Mn in place of Hf": {"distances_to_the_nearest_counter_ions_Å": [1.85, 1.91, 1.91, 1.98, 2.02, 2.1, 2.8, 3.35], "Bader_charge": 2.0, "moment_µB": 2.81}, "furthest_move_of_a_host_atom": "O, by 0.27 Å"}}, "from_the_last_filled_level_to_the_first_empty_one_on_the_k-mesh_deep_in_A_deep_in_B_and_at_the_lowest_place_eV": {"r²SCAN+rVV10": [2.32, 2.32, 2.33], "HSE06": [3.25, 3.25, 3.25], "with_the_walls_and_no_defect": {"r²SCAN+rVV10": 4.6, "HSE06": 5.72}}, "structure_in_r²SCAN+rVV10": {"about": "The atoms within 3.9 Å of the defect at the lowest of the wall's places, in Å from it.", "atoms": ["Mn 0.000 0.000 0.000", "O -1.601 0.267 -0.895", "O 0.761 1.516 -0.871", "O 0.789 -1.021 -1.407", "O -1.000 1.024 1.375", "O -0.906 -1.505 0.988", "O 1.437 0.726 1.341", "O 1.605 -1.941 1.228", "Zr -2.330 2.114 0.103", "Zr -2.235 -0.561 2.404", "O -1.725 -2.352 -1.643", "Zr 2.727 2.044 0.095", "Hf 0.258 2.399 2.428", "Hf 0.131 2.440 -2.606", "Zr -2.389 -0.539 -2.612", "O 3.471 0.306 -0.896", "Zr 2.723 -0.563 2.410", "Zr 2.657 -0.502 -2.539", "Hf 0.254 -2.854 2.426", "O -1.692 2.942 -1.631", "Hf 0.131 -2.804 -2.522", "O 0.952 -1.132 3.479", "O -1.126 1.048 -3.564"]}, "run_times": ["r²SCAN+rVV10 relaxation of the unit cell in our DFT code, with starts or steps proposed by the learned potential PET-MAD, and its Berry phases (12 atoms): 55 s on 8 vCPUs (AMD EPYC).", "r²SCAN+rVV10 relaxations and elastic bands of a clean wall in our DFT code, with starts or steps proposed by the learned potential PET-MAD (84 atoms): 2,424 s on 8 vCPUs (AMD EPYC).", "r²SCAN+rVV10 single points in our DFT code, with a search for lower electronic states (84 atoms): 437 s on 8 vCPUs (AMD EPYC).", "r²SCAN+rVV10 relaxations and elastic bands of the clean wall in the defect's cell, in our DFT code, with starts or steps proposed by the learned potential PET-MAD (168 atoms): 4,238 s on 32 vCPUs (AMD EPYC).", "r²SCAN+rVV10 relaxations of the defect with the wall at one place, in our DFT code, with starts or steps proposed by the learned potential PET-MAD, 6 runs (168 atoms): 195 to 319 s each on 32 vCPUs (Intel Xeon).", "r²SCAN+rVV10 relaxations in our DFT code, where the defect's forms at the wall's places differed, from each other's (168 atoms): 1,574 s on 32 vCPUs (Intel Xeon).", "a search by the learned potential PET-MAD for forms of the defect with one anion moved far, and r²SCAN+rVV10 relaxations in our DFT code of any low ones, 6 runs: 51 to 92 s each on 32 vCPUs (AMD EPYC, Intel Xeon).", "r²SCAN+rVV10 elastic bands of one step of the wall, in our DFT code, with starts or steps proposed by the learned potential PET-MAD, 3 runs (168 atoms): 1,297 to 4,066 s each on 32 vCPUs (Intel Xeon).", "r²SCAN+rVV10 single points in our DFT code, with a search for lower electronic states, 2 runs (168 atoms): 663 to 1,425 s each on 32 vCPUs (AMD EPYC 9755, Intel Xeon).", "r²SCAN relaxation of the unit cell in our DFT code, with starts or steps proposed by the learned potential PET-MAD, and its Berry phases (12 atoms): 61 s on 8 vCPUs (AMD EPYC).", "r²SCAN single points in our DFT code, with a search for lower electronic states, 2 runs (168 atoms): 462 to 3,948 s each on 32 vCPUs (AMD EPYC, Intel Xeon).", "PBEsol relaxation of the unit cell in our DFT code, with starts or steps proposed by the learned potential PET-MAD, and its Berry phases (12 atoms): 62 s on 8 vCPUs (AMD EPYC).", "PBEsol single points in our DFT code, with a search for lower electronic states, 2 runs (168 atoms): 166 to 2,175 s each on 32 vCPUs (AMD EPYC 9755, Intel Xeon).", "LDA relaxation of the unit cell in our DFT code, with starts or steps proposed by the learned potential PET-MAD, and its Berry phases (12 atoms): 55 s on 8 vCPUs (AMD EPYC).", "LDA single points in our DFT code, with a search for lower electronic states, 2 runs (168 atoms): 110 to 2,984 s each on 32 vCPUs (AMD EPYC, Intel Xeon).", "HSE06 relaxation of the unit cell in our DFT code, with starts or steps proposed by the learned potential PET-MAD (12 atoms): 60 s on 8 vCPUs (AMD EPYC).", "HSE06 single points in our DFT code, with a search for lower electronic states, 2 runs (168 atoms): 3,294 to 19,344 s each on 60 vCPUs (Intel Xeon)."]}